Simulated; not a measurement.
{"material": "amorphous Sb₁₃Ga₁₂Se₄₇.₂Te₂₇.₈", "family": "chalcogenide glasses", "design": {"Ge": 0, "As": 0, "Sb": 13, "Si": 0, "Ga": 12, "chalcogens": {"Se": 63, "Te": 37}}, "nominal_atomic_percent": {"Sb": 13, "Ga": 12, "Se": 47.25, "Te": 27.75}, "method": "One small cell of this glass, which a learned potential quenched from the melt. r²SCAN-D3 in the DFT code relaxed the atoms without spin, in a cell whose volume the potential had set, and HSE06 was run on the result. A gap lies between a cell's highest filled and lowest empty levels at Γ. The gap without tail states leaves about four orbitals per hundred atoms out of each band. The formation energy is from the elements' crystals, with no correction. The quench is many orders of magnitude faster than any real melt's, and the glass has no hydrogen or pores, so a deposited film may be denser or lighter. This composition may crystallise or unmix when it is really melted. In tests r²SCAN-D3 lowered the potential's resting cells by 20 to 75 meV/atom, so the potential's structures are approximate. No glass with Sb and without Ge was compared with measurements. In such selenides this potential has given Sb four Se at 2.72 Å, where measured Ge–Ga–Sb–Se glasses have three at 2.58 Å, so this network may be its artefact.", "check_against_measurements": "None of these values has been checked against measurements.", "atoms_in_the_cell": {"Ga": 10, "Sb": 10, "Se": 38, "Te": 22}, "shows_crystalline_order": false, "formation_energy_ev_per_atom": -0.198, "relaxation": {"converged": true, "steps": 26, "energy_change_ev": -4.049, "largest_force_left_ev_per_angstrom": 0.04}, "structure_from_the_learned_potential": {"cubic_cell_side_angstrom": 13.55, "positions_angstrom": {"Ga": [[8.783, 12.398, 12.313], [7.256, 3.547, 4.647], [1.809, 8.596, 0.587], [1.327, 12.069, 10.017], [1.804, 10.65, 3.712], [7.157, 1.311, 7.465], [4.443, 10.61, 9.001], [1.718, 12.018, 6.955], [1.888, 4.731, 1.124], [4.88, 10.33, 5.19]], "Sb": [[12.145, 0.265, 8.002], [12.331, 4.743, 12.953], [9.3, 2.341, 11.042], [5.453, 8.121, 11.156], [5.836, 3.072, 10.103], [7.45, 11.742, 2.628], [1.97, 12.267, 0.232], [9.63, 0.939, 4.676], [5.157, 8.407, 1.83], [3.189, 1.368, 2.772]], "Se": [[5.941, 1.76, 5.461], [2.099, 2.5, 4.93], [6.082, 6.283, 0.469], [0.911, 12.552, 4.82], [6.878, 10.626, 9.353], [9.334, 0.5, 0.455], [8.101, 3.279, 8.721], [6.401, 12.012, 12.165], [2.383, 6.898, 2.154], [0.507, 10.455, 1.659], [4.491, 5.954, 12.305], [4.074, 11.157, 3.08], [7.494, 9.546, 1.301], [9.013, 13.393, 6.944], [10.944, 10.28, 6.742], [6.575, 5.849, 5.065], [1.298, 4.784, 12.361], [9.49, 3.393, 5.5], [6.987, 2.391, 12.324], [11.179, 5.859, 10.737], [9.32, 13.46, 10.228], [3.659, 8.366, 9.336], [3.558, 11.97, 10.738], [4.091, 8.108, 5.531], [0.766, 10.405, 8.399], [3.901, 3.417, 1.4], [7.163, 3.128, 2.269], [3.904, 9.553, 13.363], [5.528, 0.729, 9.128], [9.762, 10.179, 12.439], [7.248, 10.567, 5.036], [1.039, 0.896, 1.379], [4.178, 11.925, 6.93], [11.289, 13.046, 1.318], [1.249, 0.464, 8.4], [0.012, 12.226, 12.029], [0.286, 8.153, 12.358], [12.295, 7.324, 0.371]], "Te": [[3.237, 4.76, 4.906], [11.393, 10.354, 10.512], [7.349, 8.875, 7.556], [7.421, 6.66, 9.549], [12.342, 1.319, 5.373], [11.962, 9.03, 4.768], [12.525, 4.955, 6.452], [2.21, 4.353, 8.961], [0.689, 6.452, 8.032], [8.939, 6.145, 11.925], [12.612, 1.904, 11.789], [9.526, 3.839, 1.674], [1.542, 8.613, 5.309], [10.844, 8.455, 8.573], [4.44, 4.793, 7.439], [9.194, 6.588, 1.94], [13.272, 3.658, 2.347], [12.694, 5.972, 3.862], [5.478, 13.295, 0.551], [12.121, 2.846, 9.233], [10.36, 11.476, 3.102], [8.813, 7.037, 4.665]]}}, "structure_relaxed_by_dft": {"cubic_cell_side_angstrom": 13.55, "positions_angstrom": {"Ga": [[8.683, 12.293, 12.365], [7.447, 3.445, 4.553], [1.846, 8.579, 0.296], [1.265, 12.177, 10.069], [1.943, 10.568, 3.697], [7.391, 1.205, 7.535], [4.233, 10.66, 9.074], [1.583, 11.943, 6.926], [1.459, 4.749, 1.187], [4.983, 10.437, 5.22]], "Sb": [[12.231, 0.086, 8.12], [11.803, 5.487, 13.127], [9.591, 2.292, 10.924], [5.245, 8.187, 11.173], [6.006, 3.193, 9.872], [7.443, 11.661, 2.765], [1.763, 12.377, 0.202], [9.834, 0.948, 4.882], [5.187, 8.342, 1.776], [3.2, 1.42, 2.56]], "Se": [[6.415, 1.469, 5.386], [2.265, 2.443, 4.818], [5.934, 6.174, 0.276], [0.685, 12.257, 4.755], [6.615, 10.856, 9.492], [9.559, 13.528, 0.749], [8.422, 3.246, 8.693], [6.327, 12.187, 12.983], [2.165, 6.94, 1.978], [0.652, 10.394, 1.577], [4.271, 5.989, 12.142], [4.191, 11.215, 3.085], [7.557, 9.488, 1.307], [9.339, 13.383, 7.183], [12.149, 9.536, 6.229], [6.678, 5.614, 5.21], [0.654, 4.777, 12.378], [9.754, 3.513, 5.156], [6.69, 2.726, 12.422], [10.805, 5.666, 10.694], [9.468, 13.362, 10.391], [3.479, 8.41, 9.35], [3.42, 11.96, 10.923], [4.416, 8.115, 5.454], [0.564, 10.464, 8.56], [3.582, 3.636, 1.345], [7.188, 2.969, 2.197], [3.978, 9.6, 13.377], [5.71, 0.745, 9.176], [9.287, 9.971, 12.001], [7.335, 10.798, 5.242], [0.815, 0.854, 1.579], [4.017, 11.865, 6.971], [11.322, 12.132, 1.389], [1.359, 0.434, 8.388], [13.316, 12.607, 12.016], [0.42, 8.358, 11.974], [12.176, 8.016, 13.483]], "Te": [[3.57, 4.609, 4.697], [11.158, 10.126, 10.234], [7.568, 9.062, 8.022], [7.169, 6.652, 9.397], [12.501, 1.432, 5.738], [11.5, 8.705, 3.905], [12.419, 5.274, 6.661], [2.153, 4.129, 8.792], [0.48, 6.355, 8.593], [8.483, 5.97, 11.899], [13.524, 1.992, 12.166], [9.345, 4.006, 1.441], [1.943, 8.668, 5.553], [11.104, 8.137, 8.235], [4.38, 4.834, 7.373], [8.855, 6.726, 1.971], [12.953, 4.048, 2.676], [0.225, 6.192, 4.343], [5.063, 0.848, 12.818], [12.214, 2.562, 9.683], [10.271, 11.345, 3.603], [8.928, 6.873, 4.77]]}}, "run_times": ["a learned potential's quench at 0.5 K/ps in LAMMPS, 4 melts to a run, 4 runs (400 atoms): 4,925 to 5,523 s each on 4 vCPUs (AMD EPYC).", "a learned potential's quench of 6 small cells in LAMMPS (80 atoms): 211 s on 4 vCPUs (AMD EPYC).", "r²SCAN-D3 relaxation, 6 runs (79 to 81 atoms): 310 to 751 s each on 16 vCPUs (Intel Xeon).", "r²SCAN-D3 single point, 6 runs (79 to 81 atoms): 10 to 33 s each on 16 vCPUs (AMD EPYC, Intel Xeon).", "HSE06 single point, 6 runs (79 to 81 atoms): 41 to 75 s each on 16 vCPUs (Intel Xeon)."]}